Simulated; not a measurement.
{"formula": "Y3PdCu2", "space_group": "P4/mmm", "property": "relaxed structure and formation energy", "method": {"name": "r²SCAN", "program": "dft", "known_error": "On alloys and other crystals with few anions or none in our tests, it missed measured formation enthalpies by 0.05 eV per atom and volumes by 1.5% on average. Its competing phases and elements may have used any of our builds. Put on one zero, their energies agreed within 0.13 meV per atom in nine of ten, but about one magnetic run in fifty ended in another state."}, "notes": ["A learned potential took the relaxation's first steps, and DFT finished it. No distortion of lower symmetry was looked for, except any that an order of spins or orbitals brings, so the crystal may be unstable against one.", "The hull is built from a list of measured and predicted phases of these elements, in the same method. Most of those were relaxed by a learned potential and then loosely by DFT, which in a few left the potential's cell as it was.", "In our tests the cohesive energies of 22 transition metals missed by 0.4 eV per atom on average, and a compound carries its elements' errors in proportion.", "The states at the Fermi level are averaged over about 0.1 eV.", "A label such as Y1 counts that element's sites, in the structure's order.", "The formation energy is relative to hcp Y (ferromagnetic in r²SCAN, unlike the real metal; the moments lower that metal by about 40 meV per Y atom), fcc Pd (ferromagnetic in r²SCAN, unlike the real metal; the moments lower that metal by about 10 meV per Pd atom) and fcc Cu.", "Our list of phases has no other structure of this formula, so none was compared."], "values": {"formation_energy_eV_per_atom": -0.44, "energy_above_hull_meV_per_atom": 34, "cohesive_energy_eV_per_atom": 4.48, "band_gap_eV": 0.0, "states_at_fermi_level_per_eV_per_atom": 0.68, "unenhanced_sommerfeld_coefficient_mJ_per_K2_per_mol_of_atoms": 1.61, "density_g_per_cm3": 6.6, "volume_Å3_per_atom": 20.99, "magnetic_order": "none", "dimensions_of_bonding": 3, "is_polar": false, "nearest_neighbours_Å": {"Y–Cu": 3.0, "Y–Pd": 3.02}, "neighbours": {"Y1": "8 Cu at 3.01 Å and 6 Y (2 at 3.45 and 4 at 3.48 Å)", "Y2": "4 Cu at 3.00 Å, 4 Pd at 3.02 Å and 6 Y (1 at 3.45, 4 at 3.48 and 1 at 3.50 Å)", "Pd": "8 Y at 3.02 Å, 2 Cu at 3.47 Å and 4 Pd at 3.48 Å", "Cu": "8 Y (4 at 3.00 and 4 at 3.01 Å), 5 Cu (1 at 3.46 and 4 at 3.48 Å) and 1 Pd at 3.47 Å"}, "lowest_mixture_of_other_formulas": [{"formula": "Y2PdCu", "space_group": "P2_1/m", "share_of_atoms": 0.667, "formation_energy_eV_per_atom": -0.591, "structure_is_from": "OQMD"}, {"formula": "YCu", "space_group": "Pnma", "share_of_atoms": 0.333, "formation_energy_eV_per_atom": -0.242, "structure_is_from": "the Materials Project"}], "energy_above_that_mixture_meV_per_atom": 34}, "structure": {"cell": {"a": 3.481, "c": 10.393}, "sites": [["Y", "1a", 0, 0, 0], ["Y", "2g", 0, 0, 0.3317], ["Pd", "1d", 0.5, 0.5, 0.5], ["Cu", "2h", 0.5, 0.5, 0.1665]], "relaxed_in": "r²SCAN", "before_relaxation": {"source": "a calculated one from the Alexandria database", "space_group": "P4/mmm", "cell": {"a": 3.483, "c": 10.596}, "sites": [["Y", "1a", 0, 0, 0], ["Y", "2g", 0, 0, 0.3321], ["Pd", "1d", 0.5, 0.5, 0.5], ["Cu", "2h", 0.5, 0.5, 0.165]]}}, "notes_on_the_results": {"notes": ["No lower state came from starting with parallel or opposed spins."]}, "run_times": {"relaxation_and_ground_state": ["The learned potential PET-MAD, first guess at the structure, which DFT may not use (6 atoms): 11 s on 4 vCPUs (AMD EPYC).", "r²SCAN single point, 12 runs: from 7 s (6 atoms, 256 k-points, light settings) to 29 s (12 atoms, 128 k-points, spin-polarised, light settings) on 4 vCPUs (AMD EPYC), summing to 3.1 min.", "r²SCAN relaxation (6 atoms, 288 k-points, 5 steps): 14 s on 4 vCPUs (AMD EPYC).", "r²SCAN single point with band energies (6 atoms, 384 k-points, bands at 164 k-points): 11 s on 4 vCPUs (AMD EPYC).", "Together these used 15 vCPU-minutes."]}}